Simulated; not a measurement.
{"material": "amorphous Si₆₉Ca₂₂Al₉ oxynitride with 62% N", "family": "silicate glasses and oxynitrides", "design": {"base": "Si", "second": "Ca", "second_percent": 22, "third": "Al", "third_percent": 9, "fourth": null, "fourth_percent": 0, "nitrogen": 62}, "nominal_atomic_percent": {"Al": 3.87, "Ca": 9.46, "N": 35.33, "O": 21.65, "Si": 29.68}, "method": "One cell of this glass, which learned potentials quenched from the melt and DFT then relaxed. One cell's values scatter about the glass's. Springs kept the hot anions from pairing. So fast a quench leaves more disorder than a real glass has, and the composition may really crystallise or unmix. VASP then calculated the cells in r²SCAN+rVV10 at one k-point, without spin. A cell counts as relaxed if no force is over 0.15 eV/Å. A learned potential proposes how the ions follow a strain or a field, and directions in which it slides are pinned. That can leave one cell's modulus a fifth too high. The moduli are Voigt's averages, an upper bound. Neighbours are counted within 1.32 times the cation's usual distance to its three nearest anions, and their means are over the cations. The mean bond length averages each kind of bond's median. The formation energy is from the elements' crystals and molecules, whose runs had their own cutoff and k-meshes, with no correction. The electrons' responses are plain r²SCAN's. The spectrum is of independent electrons on a finer mesh, with the empty bands raised by HSE06's shift. Tauc's line is fitted where α is 30,000 to 200,000 per cm, and no gap is given where it ends well below the cells' lowest transitions. The index is at 633 nm, from ε∞ in a finite field, with that spectrum's dispersion.", "check_against_measurements": {"summary": "Against measurements on dense films and bulk glasses of oxides and oxynitrides, this method's mean error, and its root-mean-square error in a change, were: density 1% low and 5% (45 cases); Young's modulus 18% low and 21% (29 cases); index 1% high and 3% (34 cases); dielectric constant κ 3% low and 37% (76 cases); Tauc gap 13% low and 23% (31 cases, and 1 with no value). Over amorphous materials of all sorts, they were 1% high and 2% for 50 bond lengths, and 1% high and 13% for 53 coordination numbers. No formation energy or thermal conductivity was compared.", "properties": {"density": {"bar": "met", "least_change_taken_as_resolved": "12%"}, "Young's modulus": {"bar": "missed, with an error in a change of 21% (23% among films), against a bar of 11% and 64% for predicting no change", "least_change_taken_as_resolved": "26%"}, "refractive index": {"bar": "missed, with an error in a change of 4.1% among films, against a bar of 3.5% and 19% for predicting no change", "least_change_taken_as_resolved": "7%"}, "dielectric constant κ": {"bar": "missed, with an error in a change of 37% (45% among films), against a bar of 15% and 90% for predicting no change", "least_change_taken_as_resolved": "45%"}, "Tauc gap": {"bar": "missed, with an error in a change of 23%, against a bar of 9% and 39% for predicting no change", "least_change_taken_as_resolved": "26%"}, "mean bond length": {"bar": "missed, with an error in a change of 2.7% among films, against a bar of 2% and 22% for predicting no change", "least_change_taken_as_resolved": "4%"}, "mean coordination number": {"bar": "missed, with an error in a change of 13% (15% among films), against a bar of 10% and 69% for predicting no change", "least_change_taken_as_resolved": "17%"}}}, "atoms_in_the_cell": {"Al": 4, "Ca": 10, "N": 36, "O": 22, "Si": 30}, "density_g_per_cm3": 2.759, "youngs_modulus_gpa": 130.754, "mean_coordination": 4.455, "mean_bond_length_angstrom": 1.965, "formation_energy_ev_per_atom": -1.855, "static_dielectric_constant": 8.759, "refractive_index": 1.841, "tauc_gap_ev": 4.948, "bulk_modulus_gpa": 96.421, "shear_modulus_gpa": 51.317, "electronic_dielectric_constant": 3.298, "hse06_gap_between_levels_at_gamma_ev": 3.834, "failures": [], "structure_from_the_learned_potential": {"cubic_cell_side_angstrom": 11.006, "positions_angstrom": {"Al": [[4.697, 4.14, 6.76], [0.035, 4.972, 9.753], [8.062, 1.619, 5.183], [10.011, 7.971, 8.531]], "Ca": [[3.02, 4.396, 10.805], [0.899, 0.077, 4.396], [1.7, 2.826, 6.974], [7.672, 7.24, 6.105], [2.003, 6.58, 8.238], [3.57, 9.452, 6.284], [7.752, 5.87, 10.114], [3.848, 9.744, 2.235], [9.93, 7.022, 2.973], [7.634, 0.498, 0.951]], "N": [[6.776, 3.855, 3.044], [3.036, 6.587, 4.299], [8.352, 0.737, 6.734], [4.851, 3.116, 1.006], [10.03, 9.804, 5.571], [9.448, 10.1, 0.352], [5.278, 0.496, 0.176], [7.369, 9.17, 7.314], [0.549, 5.195, 0.569], [1.207, 8.855, 7.2], [8.018, 0.146, 3.944], [2.962, 1.475, 2.247], [9.551, 1.465, 10.407], [1.837, 4.182, 2.911], [0.915, 10.662, 9.566], [2.529, 9.4, 4.152], [9.34, 4.312, 9.716], [6.211, 5.408, 0.608], [8.562, 8.06, 9.667], [2.341, 6.811, 10.697], [8.159, 8.303, 4.149], [6.351, 2.413, 5.436], [1.534, 6.996, 2.428], [5.695, 10.88, 5.622], [9.876, 4.539, 2.617], [0.619, 0.071, 1.075], [0.358, 0.668, 6.968], [10.737, 8.037, 0.761], [5.625, 1.159, 2.932], [10.39, 9.636, 3.091], [6.069, 6.749, 3.063], [4.245, 7.316, 6.775], [5.469, 5.283, 5.393], [7.928, 7.972, 1.393], [5.936, 0.674, 8.03], [2.982, 9.511, 0.131]], "O": [[3.104, 4.882, 6.373], [8.069, 5.407, 4.485], [7.626, 2.978, 0.497], [6.566, 7.053, 8.472], [3.668, 10.823, 8.951], [3.888, 5.537, 1.923], [4.164, 2.437, 6.924], [0.506, 7.534, 4.821], [0.606, 2.642, 1.279], [4.244, 7.595, 9.324], [10.951, 6.653, 9.137], [9.854, 7.447, 6.834], [4.174, 3.237, 3.963], [1.45, 4.323, 8.884], [4.701, 7.775, 0.945], [2.482, 1.351, 10.734], [6.161, 9.591, 9.698], [6.038, 9.499, 3.021], [9.996, 9.87, 8.178], [4.952, 5.075, 8.287], [9.086, 2.862, 4.604], [1.875, 2.113, 4.727]], "Si": [[2.676, 2.741, 3.492], [6.977, 10.719, 6.996], [9.041, 8.442, 0.261], [3.94, 6.131, 5.613], [7.112, 8.141, 2.842], [6.318, 3.847, 1.168], [8.966, 2.956, 10.485], [8.693, 4.073, 3.643], [4.648, 1.527, 1.382], [1.024, 6.849, 0.746], [5.689, 2.646, 3.856], [4.975, 6.721, 8.175], [6.448, 5.388, 4.024], [2.518, 10.763, 10.17], [9.076, 9.738, 4.126], [6.325, 10.876, 3.918], [5.249, 10.996, 9.542], [9.802, 10.945, 6.826], [10.579, 0.19, 10.608], [3.516, 7.985, 10.763], [0.349, 4.156, 1.905], [2.603, 5.71, 2.909], [7.152, 8.614, 8.848], [10.952, 8.419, 6.073], [0.674, 10.3, 7.958], [5.266, 6.373, 1.569], [5.388, 1.428, 6.533], [10.733, 9.682, 1.508], [1.646, 1.398, 1.151], [1.91, 7.884, 3.931]]}}, "structure_relaxed_by_dft": {"cubic_cell_side_angstrom": 10.994, "positions_angstrom": {"Al": [[4.665, 4.144, 6.785], [0.045, 4.959, 9.74], [8.064, 1.615, 5.17], [10.007, 7.956, 8.521]], "Ca": [[3.039, 4.407, 10.77], [0.902, 0.065, 4.396], [1.678, 2.839, 6.969], [7.689, 7.19, 6.109], [2.014, 6.569, 8.246], [3.564, 9.451, 6.296], [7.774, 5.884, 10.163], [3.861, 9.735, 2.247], [9.933, 7.022, 2.968], [7.606, 0.517, 0.929]], "N": [[6.763, 3.854, 3.031], [3.046, 6.585, 4.289], [8.341, 0.727, 6.722], [4.837, 3.111, 0.995], [10.035, 9.801, 5.564], [9.412, 10.09, 0.375], [5.271, 0.503, 0.158], [7.35, 9.131, 7.286], [0.573, 5.195, 0.559], [1.212, 8.849, 7.208], [8.026, 0.139, 3.933], [2.95, 1.481, 2.237], [9.488, 1.442, 10.357], [1.823, 4.176, 2.911], [0.908, 10.64, 9.58], [2.535, 9.399, 4.157], [9.337, 4.307, 9.705], [6.178, 5.41, 0.597], [8.558, 8.052, 9.654], [2.348, 6.829, 10.665], [8.153, 8.286, 4.156], [6.347, 2.395, 5.406], [1.532, 6.993, 2.42], [5.695, 10.86, 5.6], [9.853, 4.555, 2.59], [0.585, 0.095, 1.087], [0.363, 0.669, 6.978], [10.732, 8.036, 0.741], [5.627, 1.148, 2.911], [10.392, 9.586, 3.094], [6.057, 6.731, 3.068], [4.227, 7.309, 6.785], [5.461, 5.27, 5.414], [7.942, 7.903, 1.397], [5.929, 0.661, 8.005], [2.985, 9.527, 0.162]], "O": [[3.08, 4.879, 6.363], [8.059, 5.396, 4.484], [7.611, 2.983, 0.497], [6.567, 7.023, 8.477], [3.661, 10.79, 8.936], [3.874, 5.524, 1.92], [4.165, 2.434, 6.907], [0.52, 7.524, 4.82], [0.588, 2.649, 1.265], [4.273, 7.648, 9.329], [10.943, 6.638, 9.126], [9.853, 7.444, 6.823], [4.169, 3.231, 3.942], [1.463, 4.315, 8.877], [4.689, 7.782, 0.967], [2.469, 1.358, 10.714], [6.187, 9.594, 9.688], [6.057, 9.479, 2.996], [9.982, 9.858, 8.178], [4.881, 5.081, 8.321], [9.078, 2.859, 4.575], [1.868, 2.101, 4.723]], "Si": [[2.665, 2.739, 3.486], [6.969, 10.684, 6.974], [9.034, 8.429, 0.261], [3.93, 6.127, 5.615], [7.116, 8.108, 2.842], [6.295, 3.851, 1.156], [8.942, 2.947, 10.462], [8.678, 4.075, 3.622], [4.634, 1.524, 1.367], [1.032, 6.852, 0.732], [5.682, 2.635, 3.839], [4.965, 6.729, 8.189], [6.427, 5.374, 4.035], [2.518, 10.757, 10.164], [9.076, 9.719, 4.125], [6.335, 10.858, 3.899], [5.253, 10.987, 9.519], [9.796, 10.939, 6.824], [10.542, 0.19, 10.603], [3.517, 8.004, 10.76], [0.348, 4.164, 1.892], [2.593, 5.701, 2.91], [7.152, 8.595, 8.832], [10.958, 8.416, 6.069], [0.677, 10.294, 7.969], [5.247, 6.372, 1.577], [5.394, 1.423, 6.51], [10.719, 9.673, 1.51], [1.632, 1.406, 1.147], [1.92, 7.879, 3.922]]}}, "run_times": ["melt and quench on the learned potential PET-MAD-S 1.6 (with VASP's single points, to correct its pressure), 6 runs (100 to 103 atoms): 6,714 to 6,838 s each on 4 vCPUs (AMD EPYC).", "r²SCAN+rVV10 relaxation in VASP, 6 runs (100 to 103 atoms): 197 to 444 s each on 16 vCPUs (AMD EPYC, Intel Xeon).", "r²SCAN response to a field in VASP, 4 runs (100 to 103 atoms): 887 to 1,720 s each on 16 vCPUs (AMD EPYC, Intel Xeon).", "r²SCAN+rVV10 force constants in VASP, 4 runs (100 to 103 atoms): 530 to 609 s each on 16 vCPUs (AMD EPYC, Intel Xeon).", "r²SCAN+rVV10 elastic constants in VASP, 6 runs (100 to 103 atoms): 636 to 1,158 s each on 16 vCPUs (AMD EPYC, Intel Xeon).", "HSE06 levels in VASP, 4 runs (100 to 103 atoms): 143 to 182 s each on 16 vCPUs (AMD EPYC, Intel Xeon).", "r²SCAN optical spectrum in VASP, 4 runs (100 to 103 atoms): 418 to 652 s each on 16 vCPUs (AMD EPYC, Intel Xeon)."]}